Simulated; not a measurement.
{"formula": "Ba2PO3N", "space_group": "Pnma", "property": "dielectric response", "method": {"name": "r²SCAN perturbation theory, at 0 K", "program": "dft", "known_error": "In our tests against measurements, in r²SCAN, electronic permittivities of main-group and closed-shell compounds were typically 4% too high (65 crystals), and static ones under 20 were 4% off (85, mostly measured at room temperature)."}, "notes": ["The indices and the reflectance, at normal incidence, hold well below the gap and above the vibrations, and the polarisability is by Clausius and Mossotti's relation. A single permittivity is a mean over directions, and the single index and the reflectance follow from the mean electronic permittivity. The principal indices are listed lowest first, and the birefringence is their spread.", "Tensors have x along a and y in the plane of a and b, and a Born tensor is that of the atom at its site's listed position, with a row for each direction of the field. An element's sites are numbered in the structure's order.", "The listed frequencies are harmonic, at Γ and transverse, with each degenerate set given once. Stability away from Γ wasn't calculated.", "The remaining notes are on the crystal's structure and ground state.", "The gap in r²SCAN is typically 20 to 30% too narrow, by our tests."], "values": {"static_permittivity": 15.4, "electronic_permittivity": 3.62, "ionic_permittivity": 11.7, "refractive_index": 1.9, "principal_refractive_indices": [1.898, 1.898, 1.912], "birefringence": 0.014, "reflectance_below_the_gap": 0.097, "electronic_polarisability_Å3_per_formula_unit": 12.5, "static_permittivity_tensor": [[12.8, 0, 0], [0, 16.6, 0], [0, 0, 16.7]], "electronic_permittivity_tensor": [[3.65, 0, 0], [0, 3.6, 0], [0, 0, 3.6]], "born_charges_e": [{"site": "Ba1", "mean": 2.8, "tensor": [[2.91, 0, 0.2], [0, 2.58, 0], [0.06, 0, 2.91]]}, {"site": "Ba2", "mean": 2.73, "tensor": [[2.84, 0, 0.12], [0, 2.93, 0], [0.19, 0, 2.41]]}, {"site": "P", "mean": 3.18, "tensor": [[3.1, 0, 0.39], [0, 2.96, 0], [0.3, 0, 3.49]]}, {"site": "O1", "mean": -2.03, "tensor": [[-3.05, 0, -0.2], [0, -1.41, 0], [-0.1, 0, -1.64]]}, {"site": "O2", "mean": -2.1, "tensor": [[-1.73, -0.23, 0.09], [-0.25, -2.39, 0.73], [0.09, 0.66, -2.18]]}, {"site": "N", "mean": -2.48, "tensor": [[-2.33, 0, -0.3], [0, -2.28, 0], [-0.18, 0, -2.82]]}], "infrared_active_frequencies_cm-1": [67, 78, 93, 94, 103, 104, 107, 143, 146, 156, 162, 168, 176, 194, 208, 235, 402, 409, 427, 547, 548, 554, 563, 564, 882, 887, 891, 907, 915, 1041, 1098], "permittivity_that_each_adds": [0.48, 0.05, 1.35, 1.28, 0.32, 0.33, 0.01, 0.99, 1.23, 0.95, 0.25, 2.02, 1.15, 0.13, 0.18, 0.22, 0.01, 0.01, 0.0, 0.08, 0.05, 0.1, 0.0, 0.02, 0.03, 0.05, 0.18, 0.12, 0.03, 0.12, 0.02], "other_optical_frequencies_cm-1": [55, 62, 66, 71, 74, 79, 86, 87, 88, 97, 102, 104, 111, 123, 123, 128, 136, 141, 155, 160, 168, 173, 178, 179, 187, 188, 191, 204, 234, 398, 402, 414, 415, 415, 545, 551, 552, 552, 554, 571, 584, 880, 880, 890, 893, 893, 905, 936, 1040, 1048], "highest_polar_longitudinal_frequency_cm-1": 1110}, "structure": {"cell": {"a": 7.567, "b": 5.771, "c": 10.287}, "sites": [["Ba", "4c", -0.0025, 0.25, 0.1956], ["Ba", "4c", 0.3413, 0.25, 0.9147], ["P", "4c", 0.2704, 0.25, 0.5778], ["O", "4c", 0.4785, 0.25, 0.5825], ["O", "8d", 0.2107, 0.0323, 0.6601], ["N", "4c", 0.1835, 0.25, 0.438]], "relaxed_in": "r²SCAN", "starting_structure": "a calculated one from the Open Quantum Materials Database"}, "ground_state": {"method": "r²SCAN", "program": "dft", "energy_above_hull_meV_per_atom": 0, "magnetic_order": "none"}, "notes_on_the_results": {"notes": ["Of the 11.7 that the ions add to the mean permittivity, 2.02 comes from the vibration at 168 cm⁻¹ (kinetic energy 53% O, 25% Ba and 18% P), 1.35 from that at 93 cm⁻¹ (62% O and 29% Ba) and 1.28 from that at 94 cm⁻¹ (82% Ba). The lowest vibration that adds 0.1 or more is at 67 cm⁻¹ (85% Ba), and adds 0.48. The polar vibrations' mean frequency, weighted by what each adds and taken over inverse squares, is 125 cm⁻¹.", "The lowest optical vibration's kinetic energy is 70% Ba and 26% O, and the highest one's 56% N and 39% P.", "The structure's symmetry forbids piezoelectricity."]}, "run_times": {"this_property": ["r²SCAN DFPT Γ-point phonons, permittivity and Born charges with their ground state (28 atoms, 24 k-points, further k-points of its own for the field's response): 64 s on 16 vCPUs (AMD EPYC)."]}}